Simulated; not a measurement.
{"material": "amorphous Sb₅₆Te₄₄", "family": "selector and phase-change alloys", "design": {"base": "Te", "second": "Sb", "second_percent": 56, "third": null, "third_percent": 0, "fourth": null, "fourth_percent": 0}, "nominal_atomic_percent": {"Sb": 56.0, "Te": 44.0}, "method": "One cell of this glass, which learned potentials quenched from the melt and DFT then relaxed. One cell's values scatter about the glass's. The melts were cooled under a load, which was chosen to bring six trial glasses near their measured densities. So fast a quench leaves more disorder than a real glass has, and the composition may really crystallise or unmix. VASP then calculated the cells in r²SCAN+rVV10 at one k-point, without spin. A cell counts as relaxed if no force is over 0.15 eV/Å. A learned potential proposes how the ions follow a strain or a field, and directions in which it slides are pinned. That can leave one cell's modulus a fifth too high. The moduli are Voigt's averages, an upper bound. Neighbours are counted within 0.4 Å of the sum of their covalent radii but not across four-membered rings, and their means are over the atoms. The mean bond length averages each kind of bond's median. The formation energy is from the elements' crystals and molecules, whose runs had their own cutoff and k-meshes, with no correction. The electrons' responses are plain r²SCAN's. The spectrum is of independent electrons on a finer mesh, with the empty bands raised by HSE06's shift. Tauc's line is fitted where α is 100,000 to 400,000 per cm. The index is at 1550 nm, from that spectrum alone. The index leaves out the defects' absorption, below the Tauc gap or under 0.25 eV in r²SCAN. A nearly gapless cell's index can be a fifth from the others'.", "check_against_measurements": {"summary": "Against measurements on chalcogenide films and glasses, this method's mean error, and its root-mean-square error in a change, were: density 3% low and 4% (32 cases, and 1 with no value); Young's modulus 14% low and 20% (32 cases); index 7% high and 11% (18 cases); dielectric constant κ 4% high and 24% (8 cases, and 2 with no value); Tauc gap 22% low and 29% (27 cases). Over amorphous materials of all sorts, they were 1% high and 2% for 50 bond lengths, and 1% high and 13% for 53 coordination numbers. Between like materials the Tauc gap did no better than predicting no change. There were too few cases to judge dielectric constant κ. No formation energy or thermal conductivity was compared.", "properties": {"density": {"bar": "met", "least_change_taken_as_resolved": "10%"}, "Young's modulus": {"bar": "missed, with an error in a change of 20%, against a bar of 13% and 44% for predicting no change", "least_change_taken_as_resolved": "22%"}, "refractive index": {"bar": "missed, with an error in a change of 11%, against a bar of 3.5% and 22% for predicting no change", "least_change_taken_as_resolved": "13%"}, "mean bond length": {"bar": "missed, with an error in a change of 2.7% among films, against a bar of 2% and 22% for predicting no change", "least_change_taken_as_resolved": "4%"}, "mean coordination number": {"bar": "missed, with an error in a change of 13% (15% among films), against a bar of 10% and 69% for predicting no change", "least_change_taken_as_resolved": "17%"}}, "failed": {"Tauc gap, between like materials": "an error in a change of 29%, against a bar of 9% and 24% for predicting no change"}}, "atoms_in_the_cell": {"Sb": 56, "Te": 44}, "density_g_per_cm3": 5.886, "youngs_modulus_gpa": 20.071, "mean_coordination": 2.74, "mean_bond_length_angstrom": 2.892, "formation_energy_ev_per_atom": 0.045, "bulk_modulus_gpa": 18.089, "shear_modulus_gpa": 7.631, "failures": [], "structure_from_the_learned_potential": {"cubic_cell_side_angstrom": 14.872, "positions_angstrom": {"Sb": [[7.09, 10.822, 14.166], [7.389, 14.615, 5.357], [9.968, 5.469, 6.305], [9.25, 5.457, 2.355], [5.68, 0.974, 1.632], [10.033, 11.085, 8.547], [14.156, 5.817, 9.161], [7.409, 8.289, 6.813], [1.587, 14.484, 14.34], [10.074, 1.551, 1.749], [2.134, 0.534, 7.347], [5.253, 3.102, 6.31], [8.678, 0.455, 9.335], [10.887, 1.343, 5.428], [0.255, 2.105, 11.107], [1.804, 11.268, 8.204], [4.863, 5.6, 7.763], [7.14, 7.184, 11.144], [6.346, 14.195, 8.075], [5.737, 7.35, 1.146], [12.314, 12.466, 11.71], [12.418, 14.516, 1.593], [14.116, 10.916, 0.001], [2.385, 6.398, 11.572], [5.884, 0.375, 12.888], [7.244, 4.924, 0.386], [2.25, 9.413, 2.435], [3.676, 4.076, 9.995], [6.901, 11.297, 11.203], [3.472, 12.078, 2.782], [5.488, 10.534, 4.277], [8.435, 14.025, 13.719], [9.156, 13.073, 11.024], [2.504, 10.777, 11.113], [7.625, 5.943, 8.554], [9.665, 9.16, 13.945], [13.123, 14.041, 8.293], [1.383, 0.466, 3.535], [12.685, 6.86, 1.458], [4.174, 7.622, 3.813], [1.555, 7.053, 14.346], [14.685, 3.291, 0.747], [14.366, 4.834, 5.299], [11.665, 5.823, 12.201], [3.299, 4.824, 3.065], [9.022, 6.47, 13.202], [11.544, 7.19, 9.688], [0.288, 12.308, 12.535], [5.399, 8.617, 13.451], [7.914, 11.78, 5.227], [12.152, 11.557, 5.24], [12.979, 9.374, 10.908], [4.003, 9.497, 7.397], [11.92, 4.201, 8.388], [1.103, 10.233, 5.097], [4.536, 1.538, 8.651]], "Te": [[12.023, 0.232, 10.874], [13.587, 9.456, 3.869], [1.142, 3.274, 8.567], [3.663, 5.29, 0.171], [11.548, 12.359, 14.508], [0.89, 14.181, 9.626], [2.544, 3.375, 5.529], [0.001, 4.779, 12.352], [7.57, 6.219, 4.635], [11.73, 4.581, 4.191], [10.766, 12.349, 2.958], [6.362, 3.461, 2.879], [2.504, 1.917, 1.347], [4.377, 12.786, 0.199], [3.541, 12.913, 6.693], [13.594, 7.173, 6.707], [2.213, 7.684, 6.043], [9.37, 1.854, 13.903], [4.374, 8.472, 9.996], [13.816, 1.036, 14.058], [2.801, 9.646, 14.274], [13.22, 1.922, 7.067], [13.074, 10.934, 8.496], [5.434, 5.124, 12.158], [13.203, 8.256, 13.837], [14.333, 13.337, 5.504], [8.122, 14.367, 2.099], [4.801, 13.293, 11.141], [10.762, 3.462, 10.828], [8.901, 2.855, 6.77], [10.141, 8.92, 6.569], [4.784, 0.047, 4.168], [11.792, 4.373, 0.396], [0.461, 13.069, 1.93], [7.266, 9.738, 2.27], [0.798, 8.554, 10.259], [7.01, 11.229, 7.964], [2.772, 1.713, 12.291], [10.282, 13.804, 6.889], [0.6, 5.896, 2.865], [9.502, 9.37, 10.805], [7.102, 2.139, 11.03], [13.858, 1.975, 3.207], [10.161, 8.149, 1.949]]}}, "structure_relaxed_by_dft": {"cubic_cell_side_angstrom": 15.194, "positions_angstrom": {"Sb": [[7.781, 11.105, 0.27], [7.31, 14.641, 5.399], [10.042, 5.391, 6.268], [8.82, 4.193, 2.275], [5.461, 0.709, 1.66], [10.061, 11.245, 8.978], [14.206, 5.909, 9.195], [7.62, 8.164, 7.231], [1.659, 15.015, 14.669], [10.021, 1.598, 1.658], [1.831, 1.289, 7.501], [5.555, 3.606, 6.228], [8.7, 0.654, 9.187], [11.433, 0.951, 5.452], [0.426, 2.222, 11.434], [1.719, 11.271, 8.261], [5.503, 5.406, 8.513], [7.7, 7.62, 11.267], [6.328, 14.357, 8.199], [6.204, 6.91, 1.024], [12.663, 12.538, 11.888], [12.726, 14.69, 1.525], [14.581, 10.906, 15.021], [3.37, 6.688, 11.286], [6.066, 0.396, 13.212], [7.783, 4.856, 14.857], [2.157, 9.606, 2.199], [4.683, 3.295, 10.372], [7.074, 11.868, 11.558], [3.135, 12.297, 2.768], [4.489, 11.322, 5.257], [8.672, 14.306, 13.765], [9.363, 13.728, 11.049], [2.361, 10.999, 11.101], [8.319, 5.891, 8.95], [10.217, 9.442, 14.836], [13.369, 14.421, 8.566], [0.967, 0.404, 3.626], [12.551, 6.772, 1.687], [4.041, 7.946, 3.749], [2.293, 7.569, 13.839], [14.828, 3.528, 0.215], [14.48, 4.866, 5.084], [12.003, 5.825, 12.471], [3.133, 5.214, 3.081], [9.42, 6.834, 13.476], [11.901, 7.461, 10.04], [0.247, 12.526, 12.726], [6.44, 8.923, 14.105], [7.321, 11.709, 5.379], [12.37, 11.916, 5.386], [13.432, 9.367, 11.458], [3.87, 9.374, 7.532], [11.994, 4.187, 8.583], [0.867, 10.382, 4.703], [4.667, 1.544, 8.05]], "Te": [[12.341, 0.065, 11.222], [13.517, 9.764, 3.756], [1.606, 3.59, 9.156], [3.827, 5.67, 0.079], [12.052, 12.201, 15.015], [0.986, 14.637, 9.539], [2.864, 4.396, 5.903], [0.18, 4.785, 12.76], [7.764, 6.495, 4.924], [11.872, 4.843, 3.936], [10.963, 13.42, 3.446], [6.161, 3.498, 2.605], [2.37, 1.799, 1.502], [4.592, 13.103, 0.537], [3.339, 13.238, 6.965], [13.72, 7.119, 6.686], [1.974, 7.937, 5.785], [9.898, 1.652, 14.022], [4.73, 9.003, 10.451], [14.242, 1.03, 14.172], [3.824, 9.89, 14.448], [13.449, 2.106, 7.323], [13.181, 11.484, 9.083], [5.814, 5.636, 12.307], [13.587, 8.209, 14.225], [14.51, 13.68, 5.805], [8.084, 14.776, 2.002], [4.852, 13.654, 11.57], [10.967, 3.511, 11.116], [9.173, 2.706, 6.147], [10.241, 9.233, 6.937], [4.729, 0.091, 4.374], [11.992, 4.351, 0.221], [0.111, 13.371, 2.018], [7.277, 10.18, 2.93], [0.816, 8.652, 10.472], [6.985, 11.203, 8.769], [2.908, 1.66, 12.747], [10.386, 14.138, 7.205], [0.434, 6.155, 2.77], [9.977, 9.893, 11.495], [7.221, 2.211, 11.33], [13.855, 1.868, 3.076], [10.107, 8.167, 2.172]]}}, "run_times": ["melt and quench on a learned NEP in LAMMPS, and an anneal on PET-MAD-S 1.6, 6 runs (100 atoms): 803 to 1,059 s each on 4 vCPUs (Intel Xeon).", "r²SCAN+rVV10 relaxation in VASP, 6 runs (100 atoms): 669 to 1,993 s each on 16 vCPUs (AMD EPYC).", "r²SCAN response to a field in VASP, with no result, 2 runs: 151 to 11,154 s each on 16 vCPUs (AMD EPYC).", "r²SCAN+rVV10 elastic constants in VASP, 6 runs (100 atoms): 903 to 1,572 s each on 16 vCPUs (AMD EPYC, Intel Xeon).", "HSE06 levels in VASP, 4 runs (100 atoms): 135 to 190 s each on 16 vCPUs (AMD EPYC, Intel Xeon).", "r²SCAN optical spectrum in VASP, 4 runs (100 atoms): 480 to 791 s each on 16 vCPUs (AMD EPYC, Intel Xeon).", "r²SCAN response to a field in VASP, 2 runs (100 atoms): 4,506 to 9,052 s each on 16 vCPUs (AMD EPYC).", "r²SCAN+rVV10 force constants in VASP (100 atoms): 1,044 s on 16 vCPUs (AMD EPYC)."]}